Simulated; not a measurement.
{"formula": "Sc3SiC", "space_group": "Cmcm", "property": "plasma frequency and Fermi velocity", "method": {"name": "r²SCAN", "program": "The DFT code and BoltzTraP2 26.3.1", "known_error": "In our tests on 28 metals, its plasma frequencies missed the measured ones by 13% in the median and were mostly too high, most of all in the magnets Fe and FeSn, at 1.7 and 2.6 times the measured."}, "notes": ["BoltzTraP2 interpolated the bands from 551 irreducible k-points. The sums over the Fermi surface are at 300 K, without spin–orbit coupling. The plasma frequency is Drude's, unscreened. All electrons are taken to have one mean free path λ, which isn't calculated. Correlations that make electrons heavier are left out.", "These are the figures of the magnetic order that is given, and can change much with that order.", "The remaining notes are on the crystal's structure and ground state.", "r²SCAN can give a metal moments that are too large, or that the real one lacks, and can choose the wrong order."], "caution": "The crystal's structure or ground state is in some doubt; see the notes after the results.", "structure": {"cell": {"a": 3.385, "b": 11.569, "c": 8.847}, "sites": [["Sc", "4c", 0, 0.0508, 0.25], ["Sc", "8f", 0, 0.3725, 0.0464], ["Si", "4c", 0, 0.7469, 0.25], ["C", "4a", 0, 0, 0]], "relaxed_in": "r²SCAN", "starting_structure": "a calculated one from the Alexandria database"}, "values": {"plasma_frequency_eV": 2.86, "rms_fermi_velocity_1e5_m_per_s": 3.56, "resistivity_times_mean_free_path_1e-16_ohm_m2": 25.6, "lowest_plasma_frequency_eV": 1.35, "highest_plasma_frequency_eV": 4.44, "resistivity_times_mean_free_path_along_best_axis_1e-16_ohm_m2": 11.9, "resistivity_times_mean_free_path_along_worst_axis_1e-16_ohm_m2": 62.3, "spin_polarisation_of_current_percent": 60}, "ground_state": {"method": "r²SCAN", "program": "dft", "energy_above_hull_meV_per_atom": 51, "magnetic_order": "ferromagnetic", "kind_of_order_is_decided_in_this_method": false}, "notes_on_the_results": {"notes": ["The plasma frequency is 4.44 eV along a, 1.74 along b and 1.35 along c, with a root mean square of 2.86.", "The resistivity times λ is 11.9 × 10⁻¹⁶ Ω m² along a, 58.5 along b and 62.3 along c, with a harmonic mean of 25.6.", "The mean plasma frequency is 2.56 eV for the majority spin and 1.28 eV for the minority spin, which add in squares. In these sums the two spins have 0.25 and 0.18 states per eV and atom, with root-mean-square velocities of 4.16 and 2.47 × 10⁵ m/s. With one relaxation time, the current's spin polarisation is 60%, in favour of the majority spin.", "The remaining notes are on the crystal's structure and ground state.", "The crystal lies 51 meV per atom above another structure of this formula, one built by analogy with a form of Sc₃SnC, in space group Pm-3m.", "The magnetic order is undecided, since a rougher run with opposed spins, which are slight within the atomic spheres, ended near or below parallel spins and wasn't followed up."]}, "run_times": {"this_property": ["r²SCAN single point with band energies, 5 runs (10 atoms, 600 k-points, spin-polarised): from 25 s (bands at 88 k-points) to 57 s (bands at 320 k-points) on 16 vCPUs, summing to 3.1 min.", "BoltzTraP2, band interpolation and Boltzmann transport, 3 runs (10 atoms, 13 bands): from 6 s (88 irreducible k-points) to 8 s (220 irreducible k-points) on 4 vCPUs (AMD EPYC), summing to 20 s.", "Together these used 51 vCPU-minutes."]}}